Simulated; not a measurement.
{"material": "Fm-3m Ni(100) on Fm-3m Rh₂P(100)", "family": "joints between two conductors", "design": {"substrate": "Rh2P", "film": "Ni", "fit": 1}, "method": "One abrupt interface between two stoichiometric slabs in vacuum, at 0 K, with the film strained to the substrate. Indices are on the axes of each space group's standard setting. Each crystal was relaxed beforehand in r²SCAN+rVV10 in VASP. The learned potential PET-MAD ranked its faces and endings, and with D3 chose the arrangement, and but for magnetic metals and some other magnets set the film's thinning and inner displacements and each slab's far face, which DFT holds as they are. r²SCAN+rVV10 in our DFT code (PAW, 480 eV, dipole correction) relaxed up to 6 Å on each side of the interface, and the same atoms of each slab alone, for up to three pairs of endings. The values are those of the pair with the highest work of separation less the cost of its two cuts, which is the potential's less what the bare slabs gain in DFT.", "check_against_measurements": {"summary": "The works were compared with published values for 30 pairs. The 6 pairs of solid elements, whose values rest on estimated surface energies, were 0.27 J/m² off (root mean square), but the 24 of a metal on a carbide, nitride or boride, mostly measured as liquid drops and then raised by 28% (the median by which the solid metals' calculated surface energies exceed their liquids' measured surface tensions), were 1.3 J/m² too high on average, and their differences hardly beat predicting none (1.15 against 1.26 J/m²). The work functions of 41 faces, nearly all of elements, were 0.31 eV off, and 0.11 eV too low on average. Works between other compounds, and the distance, are unchecked. About a fifth of the library was added after this comparison: most of its magnets, ordered alloys and semimetals, every crystal of over 24 atoms, and those with Pr, Nd or a noble gas.", "properties": {"work of separation": {"bar": "missed, with an error in a change of 1.18 J/m², against a bar of 0.45 and 1.44 for predicting no change", "least_change_taken_as_resolved": "1.45 J/m²"}, "contact potential": {"bar": "missed, with an error in a change of 0.41 eV, against a bar of 0.30 and 0.82 for predicting no change", "least_change_taken_as_resolved": "0.45 eV"}}}, "warnings": ["Nothing tests how far the two crystals would react in time, or whether this interface could be grown. Other faces, endings or oxygen contents can give very different values."], "substrate": {"formula": "Rh2P", "space_group": "Fm-3m", "lattice_lengths_A": [5.498, 5.498, 5.498], "face": "(100)", "cells_in_the_ending": 1, "outer_planes_before_relaxing": "Rh₂, P at 1.4 Å, Rh₂ at 2.7 Å", "on_the_relaxed_bare_face": "each element's outermost atom lies at a depth of 0.0 Å for Rh and 1.2 Å for P", "bare_work_function_eV": 4.7}, "film": {"formula": "Ni", "space_group": "Fm-3m", "lattice_lengths_A": [3.469, 3.469, 3.469], "face": "(100)", "cells_in_the_ending": 1, "outer_planes_before_relaxing": "Ni, Ni at 1.7 Å", "note": "The lattice lengths are the unstrained crystal's, and the bare levels the strained film's.", "bare_work_function_eV": 5.05}, "fit": "5 cells of Ni(100) on 2 of Rh₂P(100), with [031] along [001], in 30.2 Å² and 65 atoms; the film is strained by +0.2% and +0.2% in the plane and −0.3% along its normal", "values": {"work_of_separation_J_per_m2": 4.71, "shortest_distance_across_A": 2.46, "contact_potential_eV": 0.35}, "standard_errors": {}, "definitions": {"work_of_separation_J_per_m2": "The energy to part the interface into two relaxed slabs, with the film still strained.", "shortest_distance_across_A": "The shortest distance between an atom of the substrate and one of the film.", "contact_potential_eV": "The film's work function less the substrate's, on the bare faces that join."}, "search": ["the learned potential PET-MAD, with D3's dispersion, relaxed 32 placings of 2 pairs of endings, and has a work of separation of 4.93 J/m² for this one", "Rh₂P ends, before relaxing and in one cell of its face, in Rh₂, P at 1.4 Å, Rh₂ at 2.7 Å", "in the search, ferromagnetic Ni kept its bulk's structure throughout"], "other_endings": ["in the same DFT with Rh₂P ending in P, Rh₂ at 1.4 Å, P at 2.7 Å, which ranks 1.46 J/m² behind: contact potential +0.22 eV and work of separation 3.38 J/m², with a bare work function of 4.83 eV for Rh₂P and Ni–P nearest across (its joined cell's furthest atom, of P, moved 0.18 Å)"], "bonding": "shortest distance across 2.46 Å (Ni–Rh, the film's atom first); contacts within 1.17 times their covalent radii and 0.7 Å of both atoms' shortest: Ni–Rh 52.9 per nm² at 2.46–2.89 Å", "structure": {"cell_A": [[3.888, 3.888, 0.0], [-3.888, 3.888, 0.0], [0.0, 0.0, 38.4]], "symbols": "P Rh Rh P Rh Rh P Rh Rh P Rh Rh P Rh Rh P Rh Rh P Rh Rh P Rh Rh P Rh Rh P Rh Rh Ni Ni Ni Ni Ni Ni Ni Ni Ni Ni Ni Ni Ni Ni Ni Ni Ni Ni Ni Ni Ni Ni Ni Ni Ni Ni Ni Ni Ni Ni Ni Ni Ni Ni Ni", "substrate_atoms": 30, "positions_from_the_learned_potential_A": [[1.94, 1.94, 6.97], [0.0, 1.94, 8.18], [1.95, 3.89, 8.18], [-3.89, 3.89, 9.57], [-1.94, 3.89, 10.93], [-0.0, 1.94, 10.93], [1.94, 1.94, 12.29], [-0.0, 1.94, 13.67], [-1.94, 3.89, 13.67], [-0.0, 0.0, 15.04], [-1.95, 3.89, 16.39], [-0.0, 5.83, 16.4], [1.94, 1.95, 17.79], [0.01, 1.39, 19.04], [-1.38, 3.92, 19.04], [-1.94, 1.94, 6.97], [0.0, 5.83, 8.18], [-1.94, 3.89, 8.18], [0.0, 3.89, 9.57], [1.94, 3.89, 10.93], [-0.0, 5.83, 10.93], [1.94, 5.83, 12.29], [0.0, 5.83, 13.67], [1.94, 3.89, 13.67], [-0.0, 3.89, 15.04], [1.94, 3.89, 16.4], [-0.0, 1.95, 16.4], [-1.95, 1.95, 17.83], [-0.02, 6.41, 19.04], [1.37, 3.87, 19.04], [2.71, 4.29, 31.43], [-0.4, 6.62, 29.7], [2.71, 4.29, 27.97], [-0.4, 6.62, 26.24], [2.71, 4.29, 24.51], [-0.4, 6.62, 22.78], [2.71, 4.29, 21.05], [-2.73, 3.51, 31.43], [-1.95, 1.96, 29.7], [-2.73, 3.51, 27.97], [-1.95, 1.96, 26.24], [-2.73, 3.51, 24.51], [-1.95, 1.96, 22.78], [-2.73, 3.51, 21.05], [1.93, 1.96, 31.43], [-1.18, 4.29, 29.7], [1.93, 1.96, 27.97], [-1.18, 4.29, 26.24], [1.93, 1.96, 24.51], [-1.18, 4.29, 22.78], [1.93, 1.96, 21.05], [0.38, 5.07, 31.43], [1.16, 3.51, 29.7], [0.38, 5.07, 27.97], [1.16, 3.51, 26.24], [0.38, 5.07, 24.51], [1.16, 3.51, 22.78], [0.38, 5.07, 21.05], [-0.4, 2.73, 31.43], [0.38, 1.18, 29.7], [-0.4, 2.73, 27.97], [0.38, 1.18, 26.24], [-0.4, 2.73, 24.51], [0.38, 1.18, 22.78], [-0.4, 2.73, 21.05]], "relaxed_positions_A": [[1.94, 1.94, 6.97], [0.0, 1.94, 8.18], [1.95, 3.89, 8.18], [-3.89, 3.89, 9.57], [-1.94, 3.89, 10.93], [-0.0, 1.94, 10.93], [1.94, 1.94, 12.29], [0.0, 1.94, 13.67], [-1.94, 3.89, 13.67], [-0.0, 0.0, 15.03], [-1.97, 3.89, 16.41], [0.0, 5.81, 16.41], [1.94, 1.95, 17.81], [0.02, 1.38, 19.07], [-1.38, 3.92, 19.07], [-1.94, 1.94, 6.97], [0.0, 5.83, 8.18], [-1.94, 3.89, 8.18], [0.0, 3.89, 9.57], [1.94, 3.89, 10.93], [-0.0, 5.83, 10.93], [1.94, 5.83, 12.29], [0.0, 5.83, 13.67], [1.94, 3.89, 13.67], [-0.0, 3.89, 15.03], [1.97, 3.9, 16.41], [-0.01, 1.97, 16.41], [-1.95, 1.95, 17.86], [-0.03, 6.42, 19.06], [1.36, 3.87, 19.07], [2.71, 4.29, 31.41], [-0.4, 6.62, 29.68], [2.71, 4.29, 27.95], [-0.4, 6.62, 26.22], [2.71, 4.29, 24.49], [-0.41, 6.61, 22.77], [2.73, 4.27, 21.07], [-2.73, 3.51, 31.41], [-1.95, 1.96, 29.68], [-2.73, 3.51, 27.95], [-1.95, 1.96, 26.22], [-2.73, 3.51, 24.49], [-1.95, 1.96, 22.76], [-2.75, 3.53, 21.07], [1.93, 1.96, 31.41], [-1.18, 4.29, 29.68], [1.93, 1.96, 27.95], [-1.18, 4.29, 26.22], [1.93, 1.96, 24.51], [-1.18, 4.3, 22.77], [1.94, 1.96, 20.93], [0.38, 5.07, 31.41], [1.16, 3.51, 29.68], [0.38, 5.07, 27.95], [1.16, 3.51, 26.22], [0.38, 5.07, 24.49], [1.17, 3.5, 22.77], [0.36, 5.05, 21.07], [-0.4, 2.73, 31.41], [0.38, 1.18, 29.68], [-0.4, 2.73, 27.95], [0.38, 1.18, 26.22], [-0.4, 2.73, 24.49], [0.39, 1.19, 22.77], [-0.38, 2.75, 21.07]], "largest_force_eV_per_A": 0.038}, "run_times": ["structure search with the learned potential PET-MAD and D3 (65 atoms): 98 s on 16 vCPUs (AMD EPYC).", "r²SCAN+rVV10 relaxation of a slab in our DFT code, 5 runs (30 to 65 atoms): 71 to 680 s each on 16 vCPUs (Intel Xeon).", "r²SCAN+rVV10 single point of a slab in our DFT code, 5 runs (30 to 65 atoms): 25 to 452 s each on 16 vCPUs (AMD EPYC, Intel Xeon)."]}